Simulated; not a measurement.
{"formula": "Ca4PtZn3", "space_group": "Pmm2", "property": "surface energy and work function", "of": {"face": "(1 0 0)", "terminations": ["Ca2PtZn, with Ca2Zn2 at 2.09 Å beneath it as cut", "Ca2Zn2, with Ca2PtZn at 2.09 Å beneath it as cut"]}, "method": {"name": "r²SCAN on a slab", "program": "dft", "known_error": "In our r²SCAN tests, work functions were 0.2 eV too low on average and up to 0.7 (37 faces of 16 crystals), and five elements' mean surface energies within 21% of measurement; compounds' are untested."}, "notes": ["The surface stress is rough: in our test on one face of a metal, it went from 0.8 to 1.9 N/m with the mesh and the thickness.", "The slab's two sides differ, so its energy and stress are their means, and any pair of numbers is in the order of the terminations.", "The slab is bare and stoichiometric. A learned potential (PET-OMat) chose its cut and starting positions, from which r²SCAN relaxed it, with its middle held. A reconstruction may have been missed, and no other thickness was tried.", "The values leave out spin–orbit coupling."], "caution": "Some of these results are doubtful; see the notes after them.", "values": {"mean_surface_energy_J_per_m2": 0.77, "work_function_eV": [2.98, 2.98], "mean_tensile_surface_stress_averaged_over_directions_N_per_m": 0.3, "outer_atoms_move_out_from_slab_middle_A": [{"Ca": -0.06, "Pt": -0.34, "Zn": 0.12}, {"Ca": -0.1, "Zn": -0.2}]}, "structure": {"cell": {"a": 4.176, "b": 4.364, "c": 11.059}, "sites": [["Ca", "1a", 0, 0, 0], ["Ca", "1b", 0, 0.5, 0.3036], ["Ca", "1c", 0.5, 0, 0.5252], ["Ca", "1d", 0.5, 0.5, 0.7981], ["Pt", "1a", 0, 0, 0.7198], ["Zn", "1b", 0, 0.5, 0.5983], ["Zn", "1c", 0.5, 0, 0.2188], ["Zn", "1d", 0.5, 0.5, 0.0938]], "relaxed_in": "r²SCAN", "starting_structure": "a calculated one from the Alexandria database", "slab": {"atoms": 24, "thickness_A": 12.5, "surface_cell": {"a": 4.36, "b": 11.06, "gamma": 90.0}}}, "ground_state": {"method": "r²SCAN", "program": "dft", "energy_above_hull_meV_per_atom": 25, "magnetic_order": "none"}, "notes_on_the_results": {"notes": ["The final run, on a finer mesh than the relaxation's, leaves forces of up to 0.09 eV/Å, so the moves are rough.", "The cut breaks 18.6 Ca–Zn (3.04 to 3.20 Å), 8.3 Ca–Ca (3.76 to 3.89 Å) and 6.2 Ca–Pt (3.00 to 3.14 Å) bonds per nm², for the two new faces together."]}, "run_times": {"this_property": ["The learned potential PET-OMat, first guess at the structure, which DFT may not use (8 atoms): 15 s on 4 vCPUs (Intel Xeon).", "The learned potential PET-OMat, screening and relaxations of candidate slabs, 3 runs (at most 112 atoms): from 18 s (1 face) to 3.0 min (12 faces) on 16 vCPUs, summing to 3.6 min.", "r²SCAN relaxation in a fixed cell, 4 runs (cell with vacuum, 4 steps): from 12 s (8 atoms, 81 k-points) to 1.7 min (24 atoms, 36 k-points) on 16 vCPUs, summing to 2.6 min.", "r²SCAN single point, 2 runs (8 atoms, 169 k-points, cell with vacuum): 76 to 80 s each on 4 vCPUs (Intel Xeon).", "r²SCAN single point, 5 runs: from 11 s (8 atoms, 1,014 k-points) to 65 s (24 atoms, 65 k-points, cell with vacuum) on 16 vCPUs, summing to 3.1 min.", "Together these used 2.7 vCPU-hours.", "These runs were for 4 cuts of its faces together."]}}